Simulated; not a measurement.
{"formula": "C14H11LiO4", "space_group": "P-1", "property": "point defect", "of": {"defect": "Li vacancy"}, "method": {"name": "r²SCAN+rVV10 supercell at one k-point, searched from several starting structures in PBEsol, corrected for its size, and set against HSE06's band edges", "program": "VASP 6.6.1, with our DFT code for the band edges and the permittivity, and pydefect 0.10.1 for the correction"}, "notes": ["Charges from +3 to −1 were calculated, in a supercell of 120 atoms whose images lie 9.4 Å apart. There, at one mean-value k-point, away from Γ, VASP relaxed 14 defect structures with PBEsol, and then, with r²SCAN+rVV10, the best at each charge that the defect held. A relaxation stops, often at its first step in the second functional, once it is predicted to gain under 4 meV more in the first or 8 meV in the second, and that gain is counted. One that runs out of steps may have up to 50 meV left. The size correction (after Kumagai and Oba) uses a static permittivity of 2.6 to 4.2 by axis.", "The remaining notes are on the crystal's structure and ground state.", "The gap in r²SCAN+rVV10 is typically 20 to 30% too narrow, by our tests."], "caution": "Some of these results are doubtful; see the notes after them.", "values": {"stable_charges": null, "transition_levels": null, "formation_energy_with_fermi_level_at_valence_band_top_eV": null, "formation_energy_with_fermi_level_in_mid_gap_eV": null}, "structure": {"cell": {"a": 5.359, "b": 8.265, "c": 13.14, "alpha": 95.68, "beta": 94.6, "gamma": 95.04}, "sites": [["Li", "2i", 0.2034, 0.0586, 0.0614], ["H", "2i", 0.0467, 0.1635, 0.6307], ["H", "2i", 0.0278, 0.444, 0.9216], ["H", "2i", 0.079, 0.2206, 0.2246], ["H", "2i", 0.1387, 0.3697, 0.3989], ["H", "2i", 0.1622, 0.7743, 0.2094], ["H", "2i", 0.185, 0.6673, 0.4798], ["H", "2i", 0.3712, -0.0054, 0.2929], ["H", "2i", 0.3631, 0.4583, 0.2624], ["H", "2i", 0.4161, 0.7665, 0.0404], ["H", "2i", 0.444, 0.3235, 0.6035], ["H", "2i", 0.4291, 0.1423, 0.4672], ["C", "2i", 0.0118, 0.2948, 0.7778], ["C", "2i", 0.0292, 0.7131, 0.6241], ["C", "2i", 0.0615, 0.7977, 0.7218], ["C", "2i", 0.1288, 0.2608, 0.6884], ["C", "2i", 0.1194, 0.4173, 0.8523], ["C", "2i", 0.2119, 0.7338, 0.5559], ["C", "2i", 0.278, 0.9035, 0.7519], ["C", "2i", 0.3164, 0.9948, 0.857], ["C", "2i", 0.3533, 0.3498, 0.6732], ["C", "2i", 0.3451, 0.5057, 0.8374], ["C", "2i", 0.4277, 0.8398, 0.5855], ["C", "2i", 0.4618, 0.4717, 0.7476], ["C", "2i", 0.461, 0.9234, 0.6832], ["C", "2i", 0.4616, 0.6394, 0.9138], ["O", "2i", 0.1379, 0.9928, 0.9135], ["O", "2i", 0.3388, 0.6643, 0.9958], ["O", "2i", 0.344, 0.2774, 0.0992], ["O", "2i", 0.4673, 0.931, 0.115]], "relaxed_in": "r²SCAN+rVV10", "starting_structure": "a measured one from the Crystallography Open Database"}, "ground_state": {"method": "r²SCAN+rVV10", "program": "our DFT code", "energy_above_hull_meV_per_atom": 153, "magnetic_order": "none"}, "notes_on_the_results": {"notes": ["The band edges are HSE06's, by our DFT code, 4.4 eV apart. Aligned by the mean electrostatic potential, HSE06's valence-band top lies 0.35 eV below r²SCAN+rVV10's, and its conduction-band bottom 0.40 eV above r²SCAN+rVV10's, whose gap is 3.68 eV with the supercell's settings. Unless it is said below, a deep level stays put while those edges move, so its depth changes by that edge's shift.", "The defect's levels aren't settled, since at a charge of +3 and +1 the whole cell rearranged.", "The study goes on without counting those runs of the defect, so none of the numbers below is settled. That leaves no calculated state at a charge of +1, though one there may be stable. It may lie far lower, so any formation energy below may be far too high, and any charge beyond those that were calculated is a guess. As the Fermi level rises through the gap, the defect's charge goes from 0 to −1. (0/−1) lies 0.55 eV above the valence-band top and 3.89 eV below the conduction-band bottom. At a charge of 0 the hole has a wide orbital made of the band's own states, so that hole's energy is counted from the valence-band top, and moves with it from r²SCAN to HSE06.", "At a charge of 0, with one unpaired electron and 40% of the atoms' spin on two O, its 4 nearest O (at first 1.90 to 1.96 Å away) move by up to 0.4 Å outwards and 0.1 Å inwards. At a charge of −1, its 4 nearest O (at first 1.90 to 1.96 Å away) move by up to 0.4 Å outwards.", "Formation energy, not settled: 2.13 eV with the Fermi level in mid-gap (3.80 eV at the valence-band top and −0.09 eV at the conduction-band bottom), with a chemical potential, counted from the element at 0 K, of −2.31 eV for Li, in equilibrium with elemental C, solid CH₄ from the Materials Project, solid H₂O from the Materials Project and solid Li₂CO₃ from the Materials Project. By these energies the crystal can't form from H₂ and O₂ at 1000 K and 1 bar (−0.71 eV for H and −1.10 eV for O), so, of the growths that its competing phases allow, the one that needs the least of those gases is taken, whether or not it is the best. Where the energy is below zero, the defect would form until it had moved the Fermi level. These energies put the crystal 153 meV per atom above its competing phases of other formulas, so it is taken as level with them, which narrows the chemical potentials' range or fixes them.", "At a charge of 0 the defect can capture an electron from the conduction-band bottom, which frees 3.89 eV. Its luminescence isn't settled, since its levels aren't, so these numbers are only for information. The atoms then move, by 1.9 amu^½ Å in mass-weighted distance, and give 0.18 eV to phonons, so the emission peaks at 3.71 eV. Of that relaxation, 0.10 eV is the correction for the cell's size, mostly for the ions' polarisation beyond it. The motion and its forces are only those within the cell. By the forces that set off that motion, the phonons' mean energy is 115 meV, and so the Huang–Rhys factor is 1.6. That makes the band 0.34 eV wide at half its height in the cold, and 0.34 eV at 300 K. The two states' parabolas cross 19.0 eV up, which is the classical barrier to capture without light. Any error in HSE06's gap passes into these energies.", "At a charge of +3 and +1 at least one starting structure didn't settle, or rearranged the whole cell, and is left out.", "These further numbers aren't settled. A state at a charge of +1 isn't counted, since the whole cell rearranged. If it is counted, then by r²SCAN+rVV10's own states, at +3, +2, +1, 0 and −1, the uncounted state at a charge of +1 misses being stable by 0.06 eV.", "The remaining notes are on the crystal's structure and ground state.", "Its volume ends 5% smaller than in the measured structure from which it began. The calculation leaves out thermal and zero-point expansion."], "on_the_method": {"known_error": "This sort of defect wasn't checked systematically, but donors' levels deeper than 0.1 eV were 0.4 eV from measured ones on average, and anion vacancies' 0.6 eV; formation energies were 0.5 eV off for Schottky and Frenkel pairs, nearly all in halides, and a like calculation of neutral oxygen vacancies was 0.8 eV off."}}, "run_times": {"this_property": ["Our DFT code, r²SCAN single point, 2 runs (60 atoms): 10 s (18 k-points) and 20 s (80 k-points) on 16 vCPUs (AMD EPYC).", "Our DFT code, r²SCAN single point with band energies, 3 runs (60 atoms, 18 k-points): from 10 s (bands at 15 k-points) to 23 s (bands at 88 k-points) on 16 vCPUs (AMD EPYC), summing to 52 s.", "Our DFT code, HSE06 single point with band energies (60 atoms, 12 k-points, bands at 2 k-points): 2.4 min on 16 vCPUs (AMD EPYC).", "Our DFT code, r²SCAN single point with band energies (60 atoms, 36 k-points, bands at 4 k-points): 9 s on 16 vCPUs (AMD EPYC).", "Our DFT code, r²SCAN DFPT Γ-point phonons, permittivity and Born charges with their ground state (60 atoms, 18 k-points, further k-points of its own for the field's response): 89 s on 16 vCPUs (AMD EPYC).", "pydefect, finite-size charge corrections, 19 runs: 2 to 3 s each on 4 vCPUs, summing to 43 s.", "Its runs, timed or not, include those on the perfect crystal, and any on an element, but not those behind its hull of competing phases."]}}